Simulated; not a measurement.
{"formula": "Mg6PdCu2", "space_group": "Immm", "property": "relaxed structure and formation energy", "method": {"name": "r²SCAN", "program": "dft", "known_error": "On alloys and other crystals with few anions or none in our tests, it missed measured formation enthalpies by 0.05 eV per atom and volumes by 1.5% on average. Its competing phases and elements may have used any of our builds. Put on one zero, their energies agreed within 0.13 meV per atom in nine of ten, but about one magnetic run in fifty ended in another state."}, "notes": ["A learned potential took the relaxation's first steps, and DFT finished it. No distortion of lower symmetry was looked for, except any that an order of spins or orbitals brings, so the crystal may be unstable against one.", "The hull is built from a list of measured and predicted phases of these elements, in the same method. Most of those were relaxed by a learned potential and then loosely by DFT, which in a few left the potential's cell as it was.", "In our tests the cohesive energies of 22 transition metals missed by 0.4 eV per atom on average, and a compound carries its elements' errors in proportion.", "The states at the Fermi level are averaged over about 0.1 eV.", "A label such as Mg1 counts that element's sites, in the structure's order.", "The formation energy is relative to hcp Mg, fcc Pd (ferromagnetic in r²SCAN, unlike the real metal; the moments lower that metal by about 10 meV per Pd atom) and fcc Cu.", "Our list of phases has no other structure of this formula, so none was compared."], "values": {"formation_energy_eV_per_atom": -0.206, "energy_above_hull_meV_per_atom": 42, "cohesive_energy_eV_per_atom": 2.67, "band_gap_eV": 0.0, "states_at_fermi_level_per_eV_per_atom": 0.38, "unenhanced_sommerfeld_coefficient_mJ_per_K2_per_mol_of_atoms": 0.9, "density_g_per_cm3": 3.9, "volume_Å3_per_atom": 17.94, "magnetic_order": "none", "dimensions_of_bonding": 3, "is_polar": false, "nearest_neighbours_Å": {"Cu–Cu": 2.38, "Mg–Cu": 2.59, "Mg–Pd": 2.76}, "neighbours": {"Mg1": "3 Cu (1 at 2.59 and 2 at 2.70 Å), 1 Pd at 2.91 Å and 9 Mg at 3.03 to 3.37 Å", "Mg2": "2 Cu at 2.60 and 2.77 Å, 2 Pd at 2.76 and 2.78 Å and 9 Mg at 3.03 to 3.30 Å", "Mg3": "3 Cu (2 at 2.71 and 1 at 2.75 Å), 2 Pd at 2.83 and 3.24 Å and 9 Mg at 3.01 to 3.37 Å", "Pd1": "8 Mg (4 at 2.76 and 4 at 2.83 Å) and 2 Cu at 2.86 Å", "Pd2": "12 Mg (4 at 2.78, 4 at 2.91 and 4 at 3.24 Å) [icosahedron]", "Cu1": "1 Cu at 2.52 Å, 8 Mg (2 at 2.60, 4 at 2.70 and 2 at 2.75 Å) and 1 Pd at 2.86 Å", "Cu2": "1 Cu at 2.38 Å and 8 Mg (2 at 2.59, 4 at 2.71 and 2 at 2.77 Å)"}, "lowest_mixture_of_other_formulas": [{"formula": "Mg8PdCu3", "space_group": "P2", "share_of_atoms": 0.833, "formation_energy_eV_per_atom": -0.213, "structure_is_by_analogy": true}, {"formula": "Mg5Pd2", "space_group": "P6_3/mmc", "share_of_atoms": 0.146, "formation_energy_eV_per_atom": -0.468, "structure_is_from": "the Materials Project"}, {"formula": "MgCu2", "space_group": "Fd-3m", "share_of_atoms": 0.021, "formation_energy_eV_per_atom": -0.126, "structure_is_from": "the Materials Project"}], "energy_above_that_mixture_meV_per_atom": 42}, "structure": {"cell": {"a": 8.246, "b": 8.599, "c": 9.11}, "sites": [["Mg", "8l", 0, 0.2871, 0.3313], ["Mg", "8m", 0.1917, 0, 0.2487], ["Mg", "8n", 0.1827, 0.2783, 0], ["Pd", "2a", 0, 0, 0], ["Pd", "2c", 0.5, 0.5, 0], ["Cu", "4e", 0.3469, 0, 0], ["Cu", "4j", 0.5, 0, 0.3693]], "relaxed_in": "r²SCAN", "before_relaxation": {"source": "a calculated one from the Alexandria database", "space_group": "Immm", "cell": {"a": 8.3, "b": 8.734, "c": 9.118}, "sites": [["Mg", "8l", 0, 0.2861, 0.3324], ["Mg", "8m", 0.1925, 0, 0.2503], ["Mg", "8n", 0.1815, 0.278, 0], ["Pd", "2a", 0, 0, 0], ["Pd", "2c", 0.5, 0.5, 0], ["Cu", "4e", 0.3451, 0, 0], ["Cu", "4j", 0.5, 0, 0.3664]]}}, "notes_on_the_results": {"notes": ["No lower state came from starting with parallel spins."]}, "run_times": {"relaxation_and_ground_state": ["The learned potential PET-MAD, first guess at the structure, which DFT may not use (18 atoms): 9 s on 4 vCPUs (Intel Xeon).", "r²SCAN single point, 2 runs (18 atoms): 25 s (108 k-points, light settings) and 27 s (3×3×3 k-mesh, spin-polarised) on 4 vCPUs (Intel Xeon).", "r²SCAN single point, 3 runs (18 atoms): from 7 s to 23 s (both of those: 108 k-points, spin-polarised, light settings) on 16 vCPUs, summing to 39 s.", "r²SCAN relaxation (18 atoms, 5×5×5 k-mesh, 5 steps): 9 s on 16 vCPUs (AMD EPYC).", "r²SCAN single point with band energies (18 atoms, 192 k-points, bands at 153 k-points): 29 s on 16 vCPUs (Intel Xeon).", "Together these used 25 vCPU-minutes."]}}